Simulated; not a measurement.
{"material": "amorphous In₆Se₉₄", "family": "selector and phase-change alloys", "design": {"base": "Se", "second": "In", "second_percent": 6, "third": null, "third_percent": 0, "fourth": null, "fourth_percent": 0}, "nominal_atomic_percent": {"In": 6.0, "Se": 94.0}, "method": "One cell of this glass, which learned potentials quenched from the melt and DFT then relaxed. One cell's values scatter about the glass's. The melts were cooled under a load, which was chosen to bring six trial glasses near their measured densities. So fast a quench leaves more disorder than a real glass has, and the composition may really crystallise or unmix. VASP then calculated the cells in r²SCAN+rVV10 at one k-point, without spin. A learned potential proposes how the ions follow a strain or a field, and directions in which it slides are pinned. That can leave one cell's modulus a fifth too high. The moduli are Voigt's averages, an upper bound. Neighbours are counted within 0.4 Å of the sum of their covalent radii but not across four-membered rings, and their means are over the atoms. The mean bond length averages each kind of bond's median. The formation energy is from the elements' crystals and molecules, with no correction. The electrons' responses are plain r²SCAN's. The spectrum is of independent electrons on a finer mesh, with the empty bands raised by HSE06's shift. Tauc's line is fitted where α is 100,000 to 400,000 per cm. The index is at 1550 nm, from that spectrum alone. The index leaves out the defects' absorption, below the Tauc gap or under 0.25 eV in r²SCAN. A nearly gapless cell's index can be a fifth from the others'.", "check_against_measurements": {"summary": "Against measurements on chalcogenide films and glasses, this method's mean error, and its root-mean-square error in a change, were: density 3% low and 4% (32 cases, and 1 with no value); Young's modulus 14% low and 20% (32 cases); index 7% high and 11% (18 cases); dielectric constant κ 4% high and 24% (8 cases, and 2 with no value); Tauc gap 22% low and 29% (27 cases). Over amorphous materials of all sorts, they were 1% high and 2% for 50 bond lengths, and 1% high and 13% for 53 coordination numbers. Between like materials the Tauc gap did no better than predicting no change. There were too few cases to judge dielectric constant κ. No formation energy or thermal conductivity was compared.", "properties": {"density": {"bar": "met", "least_change_taken_as_resolved": "10%"}, "Young's modulus": {"bar": "missed, with an error in a change of 20%, against a bar of 13% and 44% for predicting no change", "least_change_taken_as_resolved": "22%"}, "refractive index": {"bar": "missed, with an error in a change of 11%, against a bar of 3.5% and 22% for predicting no change", "least_change_taken_as_resolved": "13%"}, "mean bond length": {"bar": "missed, with an error in a change of 2.7% among films, against a bar of 2% and 22% for predicting no change", "least_change_taken_as_resolved": "4%"}, "mean coordination number": {"bar": "missed, with an error in a change of 13% (15% among films), against a bar of 10% and 69% for predicting no change", "least_change_taken_as_resolved": "17%"}}, "failed": {"Tauc gap, between like materials": "an error in a change of 29%, against a bar of 9% and 24% for predicting no change"}}, "atoms_in_the_cell": {"In": 6, "Se": 94}, "density_g_per_cm3": 4.403, "youngs_modulus_gpa": 10.831, "mean_coordination": 2.16, "mean_bond_length_angstrom": 2.424, "formation_energy_ev_per_atom": 0.008, "refractive_index": 2.731, "tauc_gap_ev": 1.32, "bulk_modulus_gpa": 12.884, "shear_modulus_gpa": 3.982, "hse06_gap_between_levels_at_gamma_ev": 0.325, "failures": ["It gave no response to a field. Its gap in r²SCAN is under 0.25 eV, which is too narrow for a finite field."], "structure_from_the_learned_potential": {"cubic_cell_side_angstrom": 14.562, "positions_angstrom": {"In": [[13.873, 8.686, 10.543], [13.864, 11.677, 7.999], [13.402, 12.884, 11.205], [10.372, 11.627, 10.052], [5.104, 5.54, 2.542], [13.625, 4.866, 11.222]], "Se": [[11.253, 13.528, 14.275], [6.81, 4.902, 0.638], [9.407, 2.88, 13.162], [1.053, 0.314, 8.688], [11.155, 5.16, 7.932], [3.178, 5.129, 11.531], [5.583, 2.776, 9.674], [7.905, 7.063, 13.525], [11.446, 11.634, 12.482], [13.969, 5.274, 0.627], [14.151, 0.47, 12.357], [9.481, 4.953, 3.117], [5.133, 2.964, 7.353], [4.158, 9.198, 13.519], [5.275, 13.855, 7.202], [11.294, 5.77, 12.146], [5.197, 13.754, 3.69], [0.53, 11.023, 10.317], [1.1, 0.253, 3.294], [5.74, 3.571, 13.558], [1.729, 3.914, 7.412], [11.553, 3.852, 3.447], [4.019, 0.217, 5.432], [3.445, 3.983, 13.658], [3.334, 7.284, 1.851], [13.636, 11.609, 4.705], [1.683, 12.719, 2.269], [10.664, 0.844, 1.813], [0.921, 13.386, 6.905], [10.74, 8.325, 0.69], [3.89, 3.654, 3.824], [11.998, 2.825, 1.409], [7.32, 0.146, 3.789], [11.779, 7.269, 2.481], [3.991, 1.394, 10.609], [5.336, 8.611, 4.816], [5.125, 13.843, 10.663], [7.557, 13.363, 0.122], [7.012, 5.654, 10.899], [7.703, 6.5, 7.375], [9.93, 6.789, 6.745], [3.919, 4.969, 7.247], [6.663, 11.616, 1.561], [4.325, 13.156, 12.74], [4.939, 8.845, 1.132], [8.32, 10.678, 2.867], [3.189, 11.074, 8.421], [13.628, 7.832, 12.935], [2.375, 7.66, 7.334], [7.862, 3.584, 4.083], [3.777, 8.865, 8.765], [2.691, 11.447, 3.865], [7.87, 7.358, 9.591], [0.995, 5.114, 2.327], [3.117, 7.954, 4.99], [13.156, 12.912, 0.824], [6.567, 10.891, 10.45], [10.606, 3.184, 6.839], [1.662, 1.642, 1.522], [9.899, 4.154, 11.184], [12.035, 13.355, 8.961], [12.866, 2.508, 10.148], [8.127, 1.173, 12.24], [0.897, 10.143, 4.87], [9.085, 8.717, 12.255], [8.437, 8.015, 1.083], [0.259, 4.959, 5.94], [11.939, 14.516, 3.597], [12.181, 10.721, 3.104], [0.152, 6.494, 9.521], [10.526, 14.547, 5.456], [7.807, 10.694, 12.409], [0.238, 3.592, 4.005], [11.272, 8.838, 4.17], [14.002, 2.024, 8.172], [0.454, 13.522, 13.936], [8.658, 0.418, 8.626], [9.701, 0.229, 10.742], [7.212, 2.063, 2.385], [1.008, 9.691, 0.826], [5.497, 14.376, 14.387], [4.833, 6.69, 11.475], [10.087, 12.256, 5.904], [13.575, 9.78, 14.234], [8.569, 2.634, 7.944], [3.903, 2.229, 1.965], [8.029, 11.547, 5.103], [2.497, 10.81, 13.902], [8.145, 11.494, 8.765], [11.487, 9.173, 9.439], [0.214, 3.873, 13.437], [5.006, 11.578, 6.93], [6.576, 6.65, 4.403], [12.416, 9.644, 7.32]]}}, "structure_relaxed_by_dft": {"cubic_cell_side_angstrom": 14.517, "positions_angstrom": {"In": [[13.913, 8.606, 10.526], [13.851, 11.451, 7.747], [13.684, 12.869, 10.892], [10.436, 11.546, 10.171], [5.144, 5.463, 2.531], [13.683, 4.816, 11.213]], "Se": [[11.053, 13.379, 13.675], [6.913, 4.719, 0.655], [9.525, 2.988, 13.051], [0.974, 0.315, 8.676], [11.305, 4.757, 8.086], [3.111, 5.324, 11.512], [5.503, 3.027, 9.631], [8.169, 7.007, 13.538], [11.914, 11.523, 12.492], [13.871, 5.185, 0.646], [0.444, 0.053, 12.287], [9.144, 4.947, 3.297], [5.254, 3.184, 7.273], [4.25, 9.467, 13.22], [5.281, 13.904, 7.291], [11.355, 5.814, 12.028], [5.029, 13.729, 3.721], [0.681, 10.839, 10.019], [0.869, 0.306, 3.23], [5.768, 3.704, 13.379], [1.788, 3.89, 7.254], [11.314, 4.05, 3.566], [4.014, 0.323, 5.493], [3.441, 4.052, 13.552], [3.585, 6.723, 0.794], [13.383, 12.02, 4.498], [1.711, 12.685, 2.466], [10.426, 0.777, 2.309], [0.902, 13.388, 6.873], [11.138, 7.366, 0.923], [3.777, 3.688, 3.804], [11.634, 2.711, 1.682], [7.243, 14.516, 3.698], [11.799, 7.403, 3.159], [3.715, 1.728, 10.371], [4.823, 8.792, 4.302], [4.562, 14.055, 10.727], [7.347, 13.196, 0.032], [7.064, 5.789, 10.871], [8.022, 6.378, 7.227], [10.317, 6.526, 6.863], [3.895, 5.053, 6.978], [6.35, 11.493, 1.412], [3.953, 13.76, 12.957], [5.098, 8.533, 0.654], [8.071, 10.626, 2.693], [3.478, 10.887, 8.403], [14.236, 7.649, 12.902], [2.085, 7.751, 6.883], [7.586, 3.49, 4.223], [3.818, 8.591, 8.156], [2.484, 11.577, 4.302], [7.763, 7.413, 9.342], [0.973, 5.23, 2.305], [2.739, 7.874, 4.46], [12.864, 13.861, 0.71], [6.731, 10.819, 10.731], [10.476, 2.894, 6.958], [1.507, 1.682, 1.462], [9.818, 4.326, 11.069], [12.042, 13.217, 8.886], [12.93, 2.417, 10.257], [8.232, 1.221, 12.299], [0.454, 10.356, 5.021], [9.395, 8.598, 12.244], [8.778, 7.711, 1.182], [0.19, 4.912, 5.9], [11.782, 0.152, 4.162], [12.142, 11.111, 2.719], [0.239, 6.407, 9.453], [10.225, 14.327, 5.853], [8.24, 10.644, 12.496], [0.128, 3.638, 3.931], [10.951, 9.451, 3.902], [13.857, 2.017, 8.172], [0.202, 13.057, 14.077], [8.494, 0.231, 8.81], [9.763, 0.118, 10.823], [7.105, 1.993, 2.427], [1.417, 9.507, 1.069], [5.569, 0.161, 14.411], [4.841, 6.812, 11.453], [9.843, 11.981, 5.895], [13.819, 9.175, 0.135], [8.47, 2.475, 8.17], [3.756, 2.221, 1.948], [7.777, 11.419, 4.977], [2.673, 10.946, 14.201], [8.175, 11.35, 8.894], [11.455, 9.055, 9.554], [0.167, 3.716, 13.455], [5.23, 11.63, 6.905], [6.369, 6.993, 4.245], [12.145, 9.503, 7.333]]}}, "run_times": ["melt and quench on a learned NEP in LAMMPS, and an anneal on PET-MAD-S 1.6, 6 runs (100 atoms): 902 to 1,601 s each on 4 vCPUs (AMD EPYC).", "r²SCAN+rVV10 relaxation in VASP, 6 runs (100 atoms): 1,055 to 3,734 s each on 16 vCPUs (AMD EPYC, Intel Xeon).", "a step, with no result, 4 runs: 91 to 135 s each on 16 vCPUs (AMD EPYC, Intel Xeon).", "r²SCAN+rVV10 elastic constants in VASP, 6 runs (100 atoms): 705 to 1,357 s each on 16 vCPUs (AMD EPYC, Intel Xeon).", "HSE06 levels in VASP, 4 runs (100 atoms): 180 to 269 s each on 16 vCPUs (AMD EPYC, Intel Xeon).", "r²SCAN optical spectrum in VASP, 4 runs (100 atoms): 399 to 576 s each on 16 vCPUs (AMD EPYC, Intel Xeon)."]}